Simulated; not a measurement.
{"formula": "La4CoN", "space_group": "C2/m", "property": "electric field gradients and quadrupole couplings", "method": {"name": "r²SCAN+rVV10", "program": "dft", "known_error": "In our tests on 74 crystals, none a known magnet or with a U, 83 quadrupole couplings lay typically 10% from the measured ones, but small ones can be far off, and in four salts with nearly degenerate d orbitals Fe's Mössbauer splittings were mostly 1.6 to 3 times too large."}, "notes": ["The gradients are for atoms at rest. Vzz is the tensor's principal value of largest size. A coupling is the size of eQVzz/h, for the isotope's tabulated quadrupole moment Q (Stone, IAEA, INDC(NDS)-0833, 2021). A site's number counts its element's sites in the structure's order.", "The gradients are those of the magnetic state, whose order, uneven filling of the orbitals or slight distortion can give a site a gradient or an asymmetry that the structure's symmetry forbids. Where it makes a site's atoms differ, the largest is given. An NQR line leaves out the hyperfine field of that order, which would split it."], "caution": "Some of these results are doubtful; see the notes after them.", "values": {"sites": {"La1": {"Vzz_1e21_V_per_m2": 19.6, "asymmetry": 0.26, "isotope": "139La", "quadrupole_coupling_size_MHz": 97.6, "highest_NQR_line_MHz": 20.8}, "La2": {"Vzz_1e21_V_per_m2": -10.6, "asymmetry": 0.47, "isotope": "139La", "quadrupole_coupling_size_MHz": 52.6, "highest_NQR_line_MHz": 11.0}, "Co": {"Vzz_1e21_V_per_m2": 8.25, "asymmetry": 0.28, "Vzz_axis": "towards a neighbouring La", "isotope": "59Co", "quadrupole_coupling_size_MHz": 83.7, "highest_NQR_line_MHz": 17.8}, "N": {"Vzz_1e21_V_per_m2": -2.89, "asymmetry": 0.1, "isotope": "14N", "quadrupole_coupling_size_MHz": 1.43, "highest_NQR_line_MHz": 1.1}}}, "structure": {"cell": {"a": 13.35, "b": 3.971, "c": 6.559, "beta": 104.36}, "sites": [["La", "4i", 0.1094, 0, 0.3851], ["La", "4i", 0.3846, 0, 0.1485], ["Co", "2a", 0, 0, 0], ["N", "2d", 0, 0.5, 0.5]], "relaxed_in": "r²SCAN+rVV10", "starting_structure": "a calculated one from the Alexandria database"}, "ground_state": {"method": "r²SCAN+rVV10", "program": "dft", "energy_above_hull_meV_per_atom": 93, "magnetic_order": "ferromagnetic", "kind_of_order_is_decided_in_this_method": false}, "notes_on_the_results": {"notes": ["By Löwdin's projections, Co's d orbitals hold 7.97 electrons, and dxy + dx²−y² − (dxz + dyz)/2 − dz² is +0.08, with z along the axis of Vzz. These counts move charge from anions to cations, so they compare only between sites with like neighbours, and to about 0.03 electron. A positive imbalance makes Vzz more positive, but uneven p orbitals, which aren't counted, often outweigh it.", "At La1, La2 and N, a coarser mesh of k-points may change the gradient by up to a quarter, or by 0.04 × 10²¹ V/m² where it is small.", "The remaining notes are on the crystal's structure and ground state.", "The magnetic order is undecided, since no order with opposed spins was tried. DFT often gives a metal weak moments that the real one lacks, so this one's may not be real."]}, "run_times": {"this_property": ["r²SCAN+rVV10 single point with electric field gradients, with its SCF unconverged (6 atoms, 2,496 k-points, spin-polarised): 8.3 min on 16 vCPUs (AMD EPYC).", "r²SCAN+rVV10 single point with electric field gradients (6 atoms, 2,496 k-points, spin-polarised): 6.7 min on 32 vCPUs (AMD EPYC).", "r²SCAN+rVV10 single point with electric field gradients (6 atoms, 1,152 k-points, spin-polarised): 8.5 min on 16 vCPUs (AMD EPYC).", "r²SCAN+rVV10 single point (6 atoms, 540 k-points, spin-polarised): 95 s on 16 vCPUs (AMD EPYC).", "Together these used 8.5 vCPU-hours."]}}